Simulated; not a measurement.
{"series": "Ions by the loss of Cl from GaF₃₋ₙClₙ, in the gas", "what_changes": "the number of F ligands that Cl replaces, n", "about": "These values are gathered from the members' own records, and the series may have further members that aren't given here. A pair of members is compared in the methods that have both. The methods disagree on it if two put it in opposite orders, each by more than any stated margin, and it's otherwise too close to tell if one is within that margin. Signs are counted likewise. A percentage is null where the mean size is within the margin. Agreement between methods doesn't show that they're right.", "quantities": [{"quantity": "the threshold at 0 K of dissociative attachment, with the electron on what is lost, in eV", "methods_and_checks": ["A threshold is the least energy that an electron has to bring for the parts at rest, with no barrier or resonance calculated, and a negative one means that the step gives out energy. Single points in PySCF, in a triple-zeta basis with diffuse functions (quadruple zeta for CCSD(T)), on ωB97X-D3(BJ) structures, with a shared spin–orbit shift and, unless the value is vertical, zero-point energy. A member may never have been made. Each ion has the lowest form that any start reached. Other isomers weren't searched for, and may lie lower. Thresholds of attachment aren't checked against measurements."], "members": [{"member": "e⁻ + GaF2Cl → GaF2 + Cl⁻", "ωB97M-V": 0.51, "PBE0-D3(BJ)": 0.53, "r²SCAN-D4": 0.49, "B2GP-PLYP-D3(BJ)": 0.58, "CCSD(T)": 0.65}, {"member": "e⁻ + GaFCl2 → GaFCl + Cl⁻", "ωB97M-V": 0.52, "PBE0-D3(BJ)": 0.53, "r²SCAN-D4": 0.5, "B2GP-PLYP-D3(BJ)": 0.58, "CCSD(T)": 0.65}], "agreement": {"margin": 0.05, "all methods": {"on_each_member's_sign": {"agree": 2, "disagree": 0}, "on_each_pair's_order": {"agree": 0, "disagree": 0, "too_close_to_tell": 1}}, "PBE0-D3(BJ) against ωB97M-V": {"on_each_member's_sign": {"agree": 2, "disagree": 0}, "on_each_pair's_order": {"agree": 0, "disagree": 0, "too_close_to_tell": 1}, "mean_difference": 0.015, "mean_absolute_difference_as_percent_of_the_mean_size": 2.9, "mean_absolute_difference_in_changes_between_members_as_percent_of_their_mean_size": null}, "r²SCAN-D4 against ωB97M-V": {"on_each_member's_sign": {"agree": 2, "disagree": 0}, "on_each_pair's_order": {"agree": 0, "disagree": 0, "too_close_to_tell": 1}, "mean_difference": -0.02, "mean_absolute_difference_as_percent_of_the_mean_size": 3.9, "mean_absolute_difference_in_changes_between_members_as_percent_of_their_mean_size": null}, "B2GP-PLYP-D3(BJ) against ωB97M-V": {"on_each_member's_sign": {"agree": 2, "disagree": 0}, "on_each_pair's_order": {"agree": 0, "disagree": 0, "too_close_to_tell": 1}, "mean_difference": 0.065, "mean_absolute_difference_as_percent_of_the_mean_size": 12.6, "mean_absolute_difference_in_changes_between_members_as_percent_of_their_mean_size": null}, "CCSD(T) against ωB97M-V": {"on_each_member's_sign": {"agree": 2, "disagree": 0}, "on_each_pair's_order": {"agree": 0, "disagree": 0, "too_close_to_tell": 1}, "mean_difference": 0.135, "mean_absolute_difference_as_percent_of_the_mean_size": 26.2, "mean_absolute_difference_in_changes_between_members_as_percent_of_their_mean_size": null}}}, {"quantity": "the threshold at 0 K of dissociative ionisation, in eV", "methods_and_checks": ["A threshold is the least energy that an electron has to bring for the parts at rest, with no barrier or resonance calculated, and a negative one means that the step gives out energy. Single points in PySCF, in a triple-zeta basis with diffuse functions (quadruple zeta for CCSD(T)), on ωB97X-D3(BJ) structures, with a shared spin–orbit shift and, unless the value is vertical, zero-point energy. A member may never have been made. Each ion has the lowest form that any start reached. Other isomers weren't searched for, and may lie lower. The check that follows covers only the members that are marked as within it. On 16 measured thresholds of dissociative ionisation (of halomethanes, three hydrides and three carbonyls), ωB97M-V is off by a mean of 0.25 eV (2.1%), which passes the limit of 3% that was set beforehand, as do its trends."], "members": [{"member": "e⁻ + GaF2Cl → GaF2⁺ + Cl + 2 e⁻", "ωB97M-V": 13.35, "PBE0-D3(BJ)": 13.35, "r²SCAN-D4": 13.45, "B2GP-PLYP-D3(BJ)": 13.32, "CCSD(T)": 13.4}, {"member": "e⁻ + GaFCl2 → GaFCl⁺ + Cl + 2 e⁻", "ωB97M-V": 12.73, "PBE0-D3(BJ)": 12.73, "r²SCAN-D4": 12.84, "B2GP-PLYP-D3(BJ)": 12.7, "CCSD(T)": 12.78}], "agreement": {"margin": 0.05, "all methods": {"on_each_member's_sign": {"agree": 2, "disagree": 0}, "on_each_pair's_order": {"agree": 1, "disagree": 0}}, "PBE0-D3(BJ) against ωB97M-V": {"on_each_member's_sign": {"agree": 2, "disagree": 0}, "on_each_pair's_order": {"agree": 1, "disagree": 0}, "mean_difference": 0.0, "mean_absolute_difference_as_percent_of_the_mean_size": 0.0, "mean_absolute_difference_in_changes_between_members_as_percent_of_their_mean_size": 0.0}, "r²SCAN-D4 against ωB97M-V": {"on_each_member's_sign": {"agree": 2, "disagree": 0}, "on_each_pair's_order": {"agree": 1, "disagree": 0}, "mean_difference": 0.105, "mean_absolute_difference_as_percent_of_the_mean_size": 0.8, "mean_absolute_difference_in_changes_between_members_as_percent_of_their_mean_size": 1.6}, "B2GP-PLYP-D3(BJ) against ωB97M-V": {"on_each_member's_sign": {"agree": 2, "disagree": 0}, "on_each_pair's_order": {"agree": 1, "disagree": 0}, "mean_difference": -0.03, "mean_absolute_difference_as_percent_of_the_mean_size": 0.2, "mean_absolute_difference_in_changes_between_members_as_percent_of_their_mean_size": 0.0}, "CCSD(T) against ωB97M-V": {"on_each_member's_sign": {"agree": 2, "disagree": 0}, "on_each_pair's_order": {"agree": 1, "disagree": 0}, "mean_difference": 0.05, "mean_absolute_difference_as_percent_of_the_mean_size": 0.4, "mean_absolute_difference_in_changes_between_members_as_percent_of_their_mean_size": 0.0}}}, {"quantity": "the threshold at 0 K of dissociative attachment, with the electron on what remains, in eV", "methods_and_checks": ["A threshold is the least energy that an electron has to bring for the parts at rest, with no barrier or resonance calculated, and a negative one means that the step gives out energy. Single points in PySCF, in a triple-zeta basis with diffuse functions (quadruple zeta for CCSD(T)), on ωB97X-D3(BJ) structures, with a shared spin–orbit shift and, unless the value is vertical, zero-point energy. A member may never have been made. Each ion has the lowest form that any start reached. Other isomers weren't searched for, and may lie lower. Thresholds of attachment aren't checked against measurements."], "members": [{"member": "e⁻ + GaF2Cl → GaF2⁻ + Cl", "ωB97M-V": 1.16, "PBE0-D3(BJ)": 1.26, "r²SCAN-D4": 1.3, "B2GP-PLYP-D3(BJ)": 1.25, "CCSD(T)": 1.27}, {"member": "e⁻ + GaFCl2 → GaFCl⁻ + Cl", "ωB97M-V": 1.06, "PBE0-D3(BJ)": 1.15, "r²SCAN-D4": 1.2, "B2GP-PLYP-D3(BJ)": 1.14, "CCSD(T)": 1.15}], "agreement": {"margin": 0.05, "all methods": {"on_each_member's_sign": {"agree": 2, "disagree": 0}, "on_each_pair's_order": {"agree": 1, "disagree": 0}}, "PBE0-D3(BJ) against ωB97M-V": {"on_each_member's_sign": {"agree": 2, "disagree": 0}, "on_each_pair's_order": {"agree": 1, "disagree": 0}, "mean_difference": 0.095, "mean_absolute_difference_as_percent_of_the_mean_size": 8.6, "mean_absolute_difference_in_changes_between_members_as_percent_of_their_mean_size": 10.0}, "r²SCAN-D4 against ωB97M-V": {"on_each_member's_sign": {"agree": 2, "disagree": 0}, "on_each_pair's_order": {"agree": 1, "disagree": 0}, "mean_difference": 0.14, "mean_absolute_difference_as_percent_of_the_mean_size": 12.6, "mean_absolute_difference_in_changes_between_members_as_percent_of_their_mean_size": 0.0}, "B2GP-PLYP-D3(BJ) against ωB97M-V": {"on_each_member's_sign": {"agree": 2, "disagree": 0}, "on_each_pair's_order": {"agree": 1, "disagree": 0}, "mean_difference": 0.085, "mean_absolute_difference_as_percent_of_the_mean_size": 7.7, "mean_absolute_difference_in_changes_between_members_as_percent_of_their_mean_size": 10.0}, "CCSD(T) against ωB97M-V": {"on_each_member's_sign": {"agree": 2, "disagree": 0}, "on_each_pair's_order": {"agree": 1, "disagree": 0}, "mean_difference": 0.1, "mean_absolute_difference_as_percent_of_the_mean_size": 9.0, "mean_absolute_difference_in_changes_between_members_as_percent_of_their_mean_size": 20.0}}}]}